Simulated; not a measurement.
{"title": "the first reaction of H• near the Ge–Ge back bond of (*Ge)₃GeCl, on Ge(111), with one Cl on each top Ge atom", "sort": "an etchant's first reaction at a bond", "process": "chemical etching, by neutral molecules or atoms in a vacuum, with no ions, light or solvent", "equation": "the surface + H(g) → H (on its neighbour Ge40), with none of the surface's bonds parted", "notation": "A star marks an atom that is bound to the rest of the solid, a dot a dangling bond, and (g) one molecule or atom in the gas.", "surface": "Ge(111), with one Cl on each top Ge atom.", "molecules": ["H, hydrogen atom"], "method": {"slab": "The slab was cut from the bulk crystal, with 3 bilayers and an H-capped back. The lowest bilayer and its H are held. For this record DFT relaxed all but the 27 held atoms of the slab's 72 (Ge₅₄H₉Cl₉), in a periodic cell of 12.00 by 12.00 Å at 120° (1.25 nm²) that is 25 Å high.", "dft": "Plane-wave PAW DFT, with a cutoff of 510 eV (around which the plane waves fade out), a 2×2 mesh of k-points shifted from Γ by 0.5 and 0.5 of a step, Gaussian smearing of 0.01 eV and a dipole correction. Each gas is one molecule in a box, at the same cutoff. Structures were converged on r²SCAN+rVV10's own forces, to 0.03 eV/Å unless a doubt says otherwise, by our optimiser, in which a learned potential only chooses the next point. Each energy is then a single point with a search for lower electronic states, magnetic ones included. The values in HSE06-D3(BJ), rev-vdW-DF2 and RPBE are such single points on r²SCAN+rVV10's structures, and not those methods' own minima or saddles. RPBE has no dispersion term, so can put a state that dispersion binds, as it does a large adsorbed molecule, far too high.", "search": "Paths were searched with the potential PET-MAD (PET-MAD-S 1.6, learned from r²SCAN without spin), with D3(BJ) added. From 4 choices of reacting atoms it relaxed 80 poses with the bonds half made, tried to climb from 4 of them to saddles, and drove the bonds from 26 other starts, and found 0 paths. The choices were of these sorts: at the reacting atom; at its neighbour. 2 of the lowest paths were then tried in DFT. The record gives one that runs downhill from the gas if there is one, and otherwise the lowest, preferring those without side reactions. Each saddle has a negative curvature in DFT, and was followed down on both sides. A lower path, or another reaction altogether, may exist. Any barrier between the gas and the path's start wasn't searched for in DFT. Beside those counts, a second search from 24 new starts, with another learned potential, offered DFT two further paths. The path that is given came from it. Paths that begin after some other reaction were refused.", "clusters": "A value “on a cluster” is the slab's in HSE06-D3(BJ), plus the named method's less HSE06-D3(BJ)'s on H13Ge5, which is cut from each structure around the reacting atoms, with H on its 12 cut bonds. A gas is its own cluster. Those runs are the DFT code's, all-electron and scalar-relativistic, with the functionals in x2c-TZVPPall with added diffuse functions, and with no counterpoise correction. CCSD(T) is on restricted Hartree–Fock orbitals, with a frozen core and frozen natural orbitals, in x2c-TZVPPall, and MP2 adds the step to x2c-QZVPPall with diffuse functions, without extrapolating. Whatever the cluster leaves out, such as most of a molecule's binding by dispersion, stays the hybrid's. As a test of the cut, the change from r²SCAN+rVV10 to HSE06-D3(BJ) in the barrier differs by 0.02 eV between cluster and slab, or 21% of that value.", "zero_point_terms": "They are harmonic, from the vibrations of 6 atoms at and around the reacting bonds, with all the others held.", "warnings": "The optimiser's points go through the program's interface for dynamics, which can warn of a trajectory's energy whenever the search jumps to an unrelated structure. A real change of electronic state at a given structure shows against its single point, and is then listed as a doubt."}, "known_errors": ["For five abstractions of H from silanes and germane by H or Br atoms in the gas, whose measured activation energies are 0.03 to 0.22 eV, r²SCAN+rVV10 and HSE06-D3(BJ) gave no barrier, and CCSD(T) on r²SCAN+rVV10's paths was 67% too low, so all missed our mark. The highest step of one atom's removal didn't predict the measured activation energies of eight whole etches of Si and SiO₂, and missed our mark. Three of those, all by halogens or their atoms, had a stage for which no path to a stable product was found, and the other five were off by 0.8 eV on average (about 80%).", "In a random 44 steps with a whole barrier, a harder search from another seed moved that by a mean 0.04 eV (3%), and lowered no highest saddle by over 0.05 eV, but in two it found only a barrier 0.3 or 0.5 eV (5 or 48%) higher. Of eight with a partial or stray path, it lowered one by 1.05 eV (75% of those barriers' mean). Of 11 with no barrier, it gave a saddle in one. ", "Energies are electronic ones, extrapolated to no smearing, with no zero-point, thermal or entropy terms and no spin–orbit coupling. They hold for this slab and coverage, and the slab's size wasn't varied for this case.", "Only this bond was searched, so the etchant may react more easily at another. "], "doubts": ["Semilocal DFT spreads an unpaired electron too widely, which usually lowers a radical's barriers, and can remove them.", "Some of these results are doubtful; see the notes after them."], "reacting_bonds": {"mechanism_searched": "A search for the cleavage of just this bond found no path from the whole etchant and surface. So this one asked only for the radical's binding to either of its atoms, and the equation tells what followed. A further try then did find a path for that cleavage, which has a record of its own.", "how_the_search_began": "at its neighbour", "bonds_to_form": ["Ge40–H73"]}, "outcome": "One saddle was found on the path.", "values": [{"quantity": "barrier", "definition": "The energy of the saddle less that of the path's start.", "eV": {"r²SCAN+rVV10": 0.1, "CCSD(T) on a cluster": 0.18, "HSE06-D3(BJ)": 0.16, "rev-vdW-DF2": 0.1, "RPBE": 0.26, "ωB97M-V on a cluster": 0.21}, "agreement": "The slab's 3 methods with dispersion span 0.06 eV.", "zero_point_term_to_add_eV": {"r²SCAN+rVV10": 0.01}}, {"quantity": "saddle's energy from the gas", "definition": "The energy of the saddle less that of the reactants apart. It's negative where the saddle lies below the gas's level.", "eV": {"r²SCAN+rVV10": 0.04, "CCSD(T) on a cluster": 0.17, "HSE06-D3(BJ)": 0.14, "rev-vdW-DF2": 0.04, "RPBE": 0.33, "ωB97M-V on a cluster": 0.21}, "agreement": "The slab's 3 methods with dispersion agree on the sign, and span 0.10 eV. RPBE, without dispersion, has the same sign as r²SCAN+rVV10.", "zero_point_term_to_add_eV": {"r²SCAN+rVV10": 0.04}}, {"quantity": "reverse barrier", "definition": "The energy of the saddle less that of the path's end.", "eV": {"r²SCAN+rVV10": 0.45, "CCSD(T) on a cluster": null, "HSE06-D3(BJ)": 0.37, "rev-vdW-DF2": 0.57, "RPBE": 0.5, "ωB97M-V on a cluster": null}, "agreement": "The slab's 3 methods with dispersion span 0.20 eV, or 44% of r²SCAN+rVV10's value.", "zero_point_term_to_add_eV": {"r²SCAN+rVV10": -0.11}}, {"quantity": "largest rise", "definition": "Each method's own largest rise from one state to a later one, between the reactants and the products, among the states that it calculated. In r²SCAN+rVV10 it's from the path's start to the saddle.", "eV": {"r²SCAN+rVV10": 0.1, "CCSD(T) on a cluster": 0.18, "HSE06-D3(BJ)": 0.16, "rev-vdW-DF2": 0.1, "RPBE": 0.33, "ωB97M-V on a cluster": 0.21}, "agreement": "The slab's 3 methods with dispersion span 0.06 eV.", "zero_point_term_to_add_eV": {"r²SCAN+rVV10": 0.01}}, {"quantity": "adsorption energy", "definition": "The energy of the path's start less that of the reactants apart. It's negative where the gas binds, before it reacts. Only places near the reacting sites were searched.", "eV": {"r²SCAN+rVV10": -0.06, "CCSD(T) on a cluster": -0.01, "HSE06-D3(BJ)": -0.02, "rev-vdW-DF2": -0.06, "RPBE": 0.07, "ωB97M-V on a cluster": 0.0}, "agreement": "The slab's 3 methods with dispersion agree on the sign, and span 0.04 eV. RPBE, without dispersion, has the opposite sign to r²SCAN+rVV10.", "zero_point_term_to_add_eV": {"r²SCAN+rVV10": 0.03}}, {"quantity": "reaction energy", "definition": "The energy of the path's end less that of the reactants apart. It's negative where the step releases energy. The product is the minimum in which this path ends, and may not be the lowest.", "eV": {"r²SCAN+rVV10": -0.41, "CCSD(T) on a cluster": null, "HSE06-D3(BJ)": -0.23, "rev-vdW-DF2": -0.53, "RPBE": -0.16, "ωB97M-V on a cluster": null}, "agreement": "The slab's 3 methods with dispersion agree on the sign, and span 0.30 eV, or 73% of r²SCAN+rVV10's value. RPBE, without dispersion, has the same sign as r²SCAN+rVV10.", "zero_point_term_to_add_eV": {"r²SCAN+rVV10": 0.15}}], "rate_constants": {"about": "log₁₀ of rates in s⁻¹ over one saddle at one site, by harmonic transition-state theory. Each takes its method's energies, and r²SCAN+rVV10's quantum vibrations of the atoms that the zero-point terms cover, with those under 50 cm⁻¹ raised to that. The spread is that of the methods with dispersion. It isn't the whole error, since tunnelling, other paths, anharmonic motion and the other atoms' entropy are left out. None is given where a barrier is too low for the theory, or from a molecule that the method binds by under 3kT. They haven't been checked against measurements, and aren't rates of growth or etching.", "tables": [{"of": "From the gas over the saddle. It's for a free site and an ideal gas at 1 Torr, and holds while adsorbed molecules mostly desorb again. None is given where they would mostly fill the site.", "rates": [{"celsius": 25, "log10_per_second": {"r²SCAN+rVV10": 4.0, "CCSD(T) on a cluster": 1.9, "HSE06-D3(BJ)": 2.4, "rev-vdW-DF2": 4.1, "RPBE": -0.9, "ωB97M-V on a cluster": 1.2}, "spread_in_decades": 2.9}, {"celsius": 250, "log10_per_second": {"r²SCAN+rVV10": 4.5, "CCSD(T) on a cluster": 3.3, "HSE06-D3(BJ)": 3.6, "rev-vdW-DF2": 4.6, "RPBE": 1.8, "ωB97M-V on a cluster": 2.9}, "spread_in_decades": 1.7}, {"celsius": 600, "log10_per_second": {"r²SCAN+rVV10": 4.8, "CCSD(T) on a cluster": 4.1, "HSE06-D3(BJ)": 4.3, "rev-vdW-DF2": 4.9, "RPBE": 3.2, "ωB97M-V on a cluster": 3.9}, "spread_in_decades": 1.0}]}, {"of": "Backwards from the path's end over the saddle.", "rates": [{"celsius": 25, "log10_per_second": {"r²SCAN+rVV10": 6.7, "HSE06-D3(BJ)": 8.2, "rev-vdW-DF2": 4.8, "RPBE": 6.0}, "spread_in_decades": 3.4}, {"celsius": 250, "log10_per_second": {"r²SCAN+rVV10": 9.5, "HSE06-D3(BJ)": 10.3, "rev-vdW-DF2": 8.4, "RPBE": 9.1}, "spread_in_decades": 1.9}, {"celsius": 600, "log10_per_second": {"r²SCAN+rVV10": 11.0, "HSE06-D3(BJ)": 11.5, "rev-vdW-DF2": 10.3, "RPBE": 10.8}, "spread_in_decades": 1.2}]}]}, "notes": ["CCSD(T) on a cluster gave no energy for the path's end. A closed shell or a doublet on the cluster can't stand for the slab's spin.", "ωB97M-V on a cluster gave no energy for the path's end. A closed shell or a doublet on the cluster can't stand for the slab's spin."], "states": {"about": "All of these are r²SCAN+rVV10's, unless a key names another method. An atom's number is its place in the cell, and a bonded neighbour is any atom within about 1.3 times the sum of the covalent radii, which at a saddle can be a mere contact. Energies count from the surface before the step, with any arriving gas far away. An imaginary wavenumber is from DFT's curvature along a direction that the optimiser's model gave, so its size is a lower limit. Stiff vibrations are the harmonic ones above 1300 cm⁻¹, of the atoms around the reacting bonds alone. Bader's charges are left out where their basins were doubtful, and on a slab with covalent bonds between like atoms, where their signs can mislead. Löwdin's are on another scale, and are too positive by the electrons that their orbitals miss, as their mean shows. Atoms' moments are Hirshfeld's. A slab's gap and edges are those of the whole thin slab at its k-points, surface states and underside included, so they aren't the material's own. Those points omit Γ, so they can overstate even the slab's gap, and serve only to compare states. The dipole is the whole cell's, and is positive where its positive end is on top.", "in_order": [{"state": "the surface before the step", "is": "a minimum", "bonded_neighbours_Å": {"Ge40": "Ge50 2.44, Ge46 2.44, Ge49 2.44, Ge31 2.45"}, "loewdin_charges_e": {"Ge40": -0.02, "mean of all atoms": 0.03}, "gap_eV": {"r²SCAN+rVV10": 1.37, "HSE06-D3(BJ)": 1.73}, "band_edges_from_the_vacuum_eV": {"r²SCAN+rVV10": {"highest_filled": -6.27, "lowest_empty": -4.9}, "HSE06-D3(BJ)": {"highest_filled": -6.52, "lowest_empty": -4.79}}, "dipole_e_Å": -1.16}, {"state": "the arriving gas", "is": "an atom of H", "bonded_neighbours_Å": {"H73": "none"}, "loewdin_charges_e": {"H73": 0.0, "mean of all atoms": 0.0}, "moments_muB": {"molecule": 1.0, "H73": 1.0}}, {"state": "the path's start", "is": "a minimum", "energy_eV": -0.06, "lengths_Å": {"Ge40–H73": 4.88}, "bonded_neighbours_Å": {"Ge40": "Ge50 2.44, Ge46 2.44, Ge49 2.44, Ge31 2.45", "H73": "none"}, "loewdin_charges_e": {"Ge40": -0.02, "H73": -0.01, "mean of all atoms": 0.03}, "moments_muB": {"cell": 1.0, "H73": 0.91}, "gap_eV": {"r²SCAN+rVV10": 1.37, "HSE06-D3(BJ)": 1.73}, "dipole_e_Å": -1.18}, {"state": "the saddle", "is": "a saddle", "energy_eV": 0.04, "lengths_Å": {"Ge40–H73": 3.38}, "imaginary_wavenumber_per_cm": 242, "bonded_neighbours_Å": {"Ge40": "Ge46 2.44, Ge50 2.44, Ge49 2.45, Ge31 2.48", "H73": "none"}, "loewdin_charges_e": {"Ge40": -0.02, "H73": -0.04, "mean of all atoms": 0.03}, "moments_muB": {"cell": 1.0, "H73": 0.76}, "gap_eV": {"r²SCAN+rVV10": 1.36, "HSE06-D3(BJ)": 1.73}, "dipole_e_Å": -1.16}, {"state": "the path's end", "is": "a minimum", "energy_eV": -0.41, "lengths_Å": {"Ge40–H73": 1.6}, "stiff_vibrations_per_cm": [1649], "bonded_neighbours_Å": {"Ge40": "H73 1.60, Ge46 2.44, Ge50 2.44, Ge49 2.45, Ge31 2.81", "H73": "Ge40 1.60"}, "loewdin_charges_e": {"Ge40": -0.07, "H73": 0.06, "mean of all atoms": 0.03}, "moments_muB": {"cell": 1.0, "Ge31": 0.25, "H73": 0.18}, "gap_eV": {"r²SCAN+rVV10": 0.33, "HSE06-D3(BJ)": 0.63}, "dipole_e_Å": -1.17}]}, "structures": {"about": "Positions in Å of the reacting groups and the atoms that hold them, with the vacuum along +z. The minima and saddles are r²SCAN+rVV10's. The slab is periodic in its plane, so two bonded atoms may be printed a cell apart.", "the path's start": "Ge31 6.00 8.08 11.62; Ge40 6.01 8.08 14.07; Ge46 4.01 6.92 14.84; Ge49 8.01 6.92 14.84; Ge50 6.01 10.39 14.84; H73 6.09 8.03 18.95", "the saddle": "Ge31 6.00 8.08 11.68; Ge40 6.01 8.08 14.16; Ge46 3.97 6.91 14.84; Ge49 8.04 6.90 14.84; Ge50 6.01 10.42 14.84; H73 6.02 8.07 17.54", "the path's end": "Ge31 6.00 8.08 11.73; Ge40 6.01 8.08 14.54; Ge46 3.91 6.87 14.87; Ge49 8.11 6.87 14.87; Ge50 6.01 10.50 14.86; H73 6.01 8.08 16.15"}, "notes_on_the_results": {"doubts": ["Another proposed path, which might be lower, came to nothing in DFT. It reacted in another way first.", "At the saddle none of the step's own bonds is clearly forming or breaking: each is either well beyond a bond's length or little changed by the unstable mode, in which H73 moves most. So it's either a very loose saddle or that of another motion on the way, such as a group's turning. Values that rest on it are this path's, and a better path may lie lower."]}, "run_times": ["search for the step's paths with the learned potential PET-MAD and D3(BJ), 2 runs (73 atoms): 287 to 846 s each on 16 vCPUs (AMD EPYC).", "starts for a second search with the learned potential PET-MAD and D3(BJ), 2 runs (73 atoms): 74 to 217 s each on 8 vCPUs (AMD EPYC, Intel Xeon).", "searches for saddles and their ends with a learned potential, and not DFT, 2 runs (73 atoms): 16 to 65 s each on one shared H100.", "single points on a second search's paths with the learned potential PET-MAD and D3(BJ), 2 runs (73 atoms): 20 to 29 s each on 4 vCPUs (AMD EPYC).", "r²SCAN+rVV10 relaxation, with the learned potential PET-MAD choosing the steps, 9 runs (72 to 73 atoms): 84 to 643 s each on 16 vCPUs (AMD EPYC, Intel Xeon).", "r²SCAN+rVV10 single point, with a search for lower electronic states, 15 runs (72 to 73 atoms): 154 to 832 s each on 16 vCPUs (AMD EPYC, Intel Xeon).", "r²SCAN+rVV10 relaxation of a molecule in the DFT code, with the learned potential PET-MAD choosing the steps (1 atoms): 36 s on 8 vCPUs (AMD EPYC).", "r²SCAN+rVV10 single point of a molecule in the DFT code, with a search for lower electronic states (1 atoms): 39 s on 8 vCPUs (AMD EPYC).", "r²SCAN+rVV10 search for saddles and their ends in the DFT code, with the learned potential PET-MAD choosing the steps, 2 runs (73 atoms): 1,108 to 6,891 s each on 16 vCPUs (AMD EPYC).", "search for the lowest product with the learned potential PET-MAD and D3(BJ) (73 atoms): 166 s on 16 vCPUs (AMD EPYC).", "rev-vdW-DF2 single point of a molecule in the DFT code, with a search for lower electronic states (1 atoms): 11 s on 8 vCPUs (AMD EPYC).", "RPBE single point of a molecule in the DFT code, with a search for lower electronic states (1 atoms): 8 s on 8 vCPUs (AMD EPYC).", "HSE06-D3(BJ) single point of a molecule in the DFT code, with a search for lower electronic states (1 atoms): 8 s on 8 vCPUs (AMD EPYC).", "rev-vdW-DF2 single point, with a search for lower electronic states, 3 runs (72 to 73 atoms): 136 to 186 s each on 16 vCPUs (AMD EPYC, Intel Xeon).", "RPBE single point, with a search for lower electronic states, 3 runs (72 to 73 atoms): 85 to 117 s each on 16 vCPUs (AMD EPYC).", "HSE06-D3(BJ) single point, with a search for lower electronic states, 3 runs (72 to 73 atoms): 18 to 45 s each on one H200.", "r²SCAN+rVV10 force constants by finite differences in the DFT code, 11 runs (72 to 73 atoms): 304 to 1,882 s each on 16 vCPUs (AMD EPYC, Intel Xeon).", "r²SCAN+rVV10 force constants by finite differences in the DFT code (1 atoms): 29 s on 8 vCPUs (AMD EPYC).", "ωB97M-V single point, with a search for lower electronic states (73 atoms): 47 s on one H200.", "rev-vdW-DF2 single points on 3 structures in the DFT code, with a search for lower electronic states, 2 runs (73 atoms): 673 to 1,081 s each on 16 vCPUs (Intel Xeon).", "RPBE single points on 3 structures in the DFT code, with a search for lower electronic states, 2 runs (73 atoms): 325 to 424 s each on 16 vCPUs (Intel Xeon).", "HSE06-D3(BJ) single points on 3 structures in the DFT code, with a search for lower electronic states, 2 runs (73 atoms): 1,189 to 2,037 s each on 32 vCPUs (AMD EPYC 9755, Intel Xeon).", "single points of a molecule or a capped cluster in HSE06-D3(BJ), ωB97M-V, r²SCAN+rVV10, in a triple-zeta basis, in the DFT code, 8 runs (1 to 24 atoms): 4 to 171 s each on 8 vCPUs (AMD EPYC, Intel Xeon).", "CCSD(T) of a molecule or a capped cluster in a triple-zeta basis, with MP2 in a quadruple-zeta one, in the DFT code, 3 runs (17 to 18 atoms): 153 to 469 s each on 16 vCPUs (AMD EPYC, Intel Xeon).", "CCSD(T) of a molecule or a capped cluster in a triple-zeta basis, with MP2 in a quadruple-zeta one, in the DFT code (1 atoms): 3 s on 8 vCPUs (AMD EPYC).", "search for open lines to the bond with the learned potential PET-MAD and D3(BJ) (73 atoms): 157 s on 16 vCPUs (Intel Xeon).", "r²SCAN+rVV10 search for a direct attack in the DFT code, with the learned potential PET-MAD choosing the steps, 5 runs (73 atoms): 2,386 to 5,019 s each on 16 vCPUs (AMD EPYC, Intel Xeon).", "first guesses at the step's saddles with the learned potential PET-MAD and D3(BJ) (73 atoms): 136 s on 16 vCPUs (Intel Xeon).", "relaxations with a learned potential, and not DFT (73 atoms): 22 s on one shared H100.", "checks of the proposed structures with the learned potential PET-MAD and D3(BJ) (73 atoms): 19 s on 8 vCPUs (AMD EPYC).", "search for an intact product with the learned potential PET-MAD and D3(BJ) (73 atoms): 302 s on 16 vCPUs (AMD EPYC)."]}